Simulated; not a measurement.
{"formula": "Ca2SnBi5", "space_group": "Cmmm", "property": "Bader charges", "method": {"name": "r²SCAN+rVV10, with Bader's analysis of the density", "program": "our DFT code", "known_error": "In our tests on over 100 crystals, our DFT code's and VASP's mean charges of an element differed by 0.01 e in the median, and by about 0.3 e at most, in perchlorates, where our DFT code's match a calculation with all the electrons."}, "notes": ["A Bader charge is not an oxidation state: in a salt it's usually smaller, and in an alloy it also counts how the atoms share the space.", "Our own script averages the atoms' charges, and gives any maximum of the density on a bond between two like atoms of a non-metal or metalloid to those atoms.", "Electrons between the atoms, as in an electride, count as an atom's unless the density has a maximum there.", "The values leave out spin–orbit coupling."], "structure": {"cell": {"a": 9.89, "b": 9.683, "c": 4.942}, "sites": [["Ca", "4g", 0.245, 0, 0], ["Sn", "2c", 0.5, 0, 0.5], ["Bi", "2d", 0, 0, 0.5], ["Bi", "4f", 0.25, 0.25, 0.5], ["Bi", "4i", 0, 0.2586, 0]], "relaxed_in": "r²SCAN+rVV10", "starting_structure": "a calculated one from the Alexandria database"}, "values": {"mean_charges_e": {"Ca": 1.37, "Sn": -0.31, "Bi": -0.48}, "mean_basin_volumes_Å3": {"Ca": 15.2, "Sn": 31.6, "Bi": 34.9}}, "ground_state": {"method": "r²SCAN+rVV10", "program": "our DFT code", "energy_above_hull_meV_per_atom": 70, "magnetic_order": "none"}, "run_times": {"this_property": ["Our DFT code, r²SCAN+rVV10 single point with Bader charges (8 atoms, 360 k-points): 35 s on 4 vCPUs (AMD EPYC)."]}}